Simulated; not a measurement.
{"formula": "Rb2GeW3O12", "space_group": "C2", "property": "refractive index and optical absorption", "method": {"name": "r²SCAN by independent particles, moved to HSE06's gap, without excitons, local fields, phonons or spin–orbit coupling", "program": "dft", "known_error": "In our tests on 54 crystals with direct gaps over 1.2 eV, it missed the refractive index measured below the gap by 3% on average, while Abbe numbers were about a quarter too high, and absorption near the edge was often only half the measured."}, "notes": ["If p, d or f levels of W form a band edge, spin–orbit coupling mixes them, which can brighten a weak or forbidden transition, though not one that parity forbids, and can shrink the spread between polarisations.", "The onsets share the error of HSE06's gap. In our tests on 35 oxides of early transition metals to which it gave over 4 eV, HSE06's gap was always wider than the measured one, mostly an edge of absorption, by 1.0 eV on average.", "Coordinates of k are in the reciprocal axes of the conventional cell.", "The remaining notes are on the crystal's structure and ground state.", "In a wide-gap oxide of Ti, V, Nb, Ta, Mo or W, the gap in r²SCAN is typically 0 to 15% below the measured edge of absorption, by our tests."], "values": {"refractive_index_at_long_wavelengths": 2.03, "electronic_permittivity": 4.13, "refractive_index_at_589_nm": 2.09, "refractive_index_at_589_nm_by_polarisation": {"along b": 2.04, "at 51° from c": 2.1, "at 18° from a": 2.13}, "birefringence_at_long_wavelengths": 0.079, "birefringence_at_589_nm": 0.089, "abbe_number": 23, "onset_of_direct_absorption_at_1_per_μm_eV": 4.42, "onset_above_band_gap_eV": 0.2, "onset_of_direct_absorption_at_10_per_μm_eV": 4.95, "direct_absorption_at_589_nm_per_μm": 0, "efficiency_of_an_ideal_solar_cell_0.5_μm_thick_by_direct_absorption_percent": 0.0}, "structure": {"cell": {"a": 11.992, "b": 7.367, "c": 7.048, "beta": 122.67}, "sites": [["Rb", "4c", 0.1341, 0, 0.3711], ["Ge", "2a", 0, 0.4458, 0], ["W", "2b", 0, 0.4874, 0.5], ["W", "4c", 0.2495, 0.2326, 0.9799], ["O", "4c", 0.0592, 0.4483, 0.3071], ["O", "4c", 0.1233, 0.6282, 0.0576], ["O", "4c", 0.1245, 0.2655, 0.0576], ["O", "4c", 0.1291, 0.6466, 0.6844], ["O", "4c", 0.1326, 0.2752, 0.6815], ["O", "4c", 0.1807, 0.9572, 0.9433]], "relaxed_in": "r²SCAN", "starting_structure": "a guess, made by putting other elements into another crystal's structure, and relaxing or resizing it with learned potentials"}, "ground_state": {"method": "r²SCAN", "program": "dft", "energy_above_hull_meV_per_atom": 0, "magnetic_order": "none"}, "notes_on_the_results": {"notes": ["Every transition is moved up by 1.01 eV, which makes the least direct gap 4.29 eV, as in HSE06. The band gap in HSE06 is 4.22 eV, and without phonons nothing is absorbed between the two.", "The transition across r²SCAN's least direct gap, at the zone-boundary point k = (1, 0, 0), is forbidden or nearly so: its Kane energy 2|p|²/m is under 0.01 eV. The first transition at that point whose mean Kane energy is 1 eV or more lies 0.70 eV higher.", "Some polarisation reaches 1 per μm at 4.39 eV, and at 4.48 eV all of them do, a spread of 0.09 eV. The first polarisation lies nearly perpendicular to the ab plane and the last at 20° from a, 61° apart.", "Up to 11 eV, the mean ε₂, smoothed by 0.1 eV, has a peak of 9.3 at 6.1 eV."]}, "run_times": {"this_property": ["HSE06 single point with band energies (18 atoms, 3×3×3 k-mesh, bands at 5 k-points): 25 s on 16 vCPUs (Intel Xeon).", "r²SCAN single point with independent-particle optics (18 atoms, 4×4×4 k-mesh, 144 bands, k·p interpolation between the k-points): 1.9 min on 4 vCPUs (Intel Xeon).", "r²SCAN single point with independent-particle optics (18 atoms, 4×4×4 k-mesh, 1 k-point for the optics, 44 empty bands): 53 s on 4 vCPUs (Intel Xeon).", "Together these used 18 vCPU-minutes."]}}